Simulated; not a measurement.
{"formula": "TiO2", "space_group": "P4_2/mnm", "property": "point defect", "of": {"defect": "interstitial Si"}, "method": {"name": "r²SCAN supercell at one k-point, searched from several starting structures in PBEsol, relaxed in VASP, given its energies by single points in our DFT code, corrected for its size, and set against HSE06's band edges, with VASP's changes of energy in a larger supercell of 192 atoms", "program": "VASP 6.6.1 for the supercells' structures, with our DFT code for their energies, our DFT code for the band edges and the permittivity, and pydefect 0.10.1 for the correction", "known_error": "This sort of defect wasn't checked systematically, but donors' levels deeper than 0.1 eV were 0.4 eV from measured ones on average, and anion vacancies' 0.6 eV; formation energies were 0.5 eV off for Schottky and Frenkel pairs, nearly all in halides, and a like calculation of neutral oxygen vacancies was 0.8 eV off; those tests had no larger supercell. All those tests but the oxygen vacancies' had VASP's energies for the supercells, and not our DFT code's. The cells weren't relaxed again in our DFT code, which would usually change the energies only slightly."}, "notes": ["Charges from +4 to 0 were calculated, in a supercell of 78 atoms whose images lie 9.7 Å apart. There, at one mean-value k-point, away from Γ, VASP relaxed 19 defect structures with PBEsol, and then, with r²SCAN, the best at each charge that the defect held. A relaxation stops, often at its first step in the second functional, once it is predicted to gain under 4 meV more in the first or 8 meV in the second, and that gain is counted. One that runs out of steps may have up to 50 meV left. The size correction (after Kumagai and Oba) uses a static permittivity of over 200.", "Only its likeliest places were calculated, so a lower one may have been missed. Only the nearest neighbours are listed, so longer bonds may be left out. In such a compound of Ti, HSE06's gap may be too wide as well as too narrow, and the levels' depths err with it. The edges' error also passes into the formation energies of charged states, and of those with a shallow or localised carrier.", "The remaining notes are on the crystal's structure and ground state.", "A real form can lie above another if it is made at high pressure or temperature. DFT can also misrank two forms, as r²SCAN puts rutile above anatase, and hcp Co above bcc.", "The gap in r²SCAN is typically 20 to 30% too narrow, by our tests."], "caution": "Some of these results are doubtful; see the notes after them.", "values": {"host_band_gap_eV": 3.38, "stable_charges": [4, 3, 2], "further_charges_may_be_stable": true, "transition_levels": [{"charges": "+4/+3", "above_valence_band_eV": 3.26, "below_conduction_band_eV": 0.12, "kind": "electron localised at the defect"}, {"charges": "+3/+2", "above_valence_band_eV": null, "below_conduction_band_eV": null}], "formation_energy_with_fermi_level_at_valence_band_top_eV": {"+4": -10.85, "+3": -7.59, "+2": null}, "formation_energy_with_fermi_level_in_mid_gap_eV": -4.08, "growth_for_these_energies": {"favours_the_defect": "most", "chemical_potentials_from_elements_at_0_K_eV": {"Si": -1.62}, "in_equilibrium_with": ["solid SiO₂ from the Materials Project", "solid Ti₈O₁₅ from the Materials Project"]}, "unpaired_electrons": {"+4": 0, "+3": 1}}, "structure": {"cell": {"a": 4.597, "c": 2.954}, "sites": [["Ti", "2a", 0, 0, 0], ["O", "4f", 0.3046, 0.3046, 0]], "relaxed_in": "r²SCAN", "starting_structure": "a measured one from the Crystallography Open Database"}, "ground_state": {"method": "r²SCAN", "program": "our DFT code", "energy_above_hull_meV_per_atom": 14, "magnetic_order": "none"}, "notes_on_the_results": {"notes": ["Aligned by the mean electrostatic potential, HSE06's valence-band top lies 0.62 eV below r²SCAN's, and its conduction-band bottom 0.57 eV above r²SCAN's, whose gap is 2.19 eV with the supercell's settings. Unless it is said below, a deep level stays put while those edges move, so its depth changes by that edge's shift.", "The formation energies and levels are from single points in our DFT code with r²SCAN, at the same k-point, on the structures that VASP relaxed: the perfect cell's and the defect's at a charge of +4, and also as the trapped electron distorts it. The elements' energies are our DFT code's too, as the chemical potentials are. The structures, the spins, the orbitals that decide which states count, the band masses and the changes in the larger supercell are VASP's. So are r²SCAN's own gap and band edges above.", "With r²SCAN, VASP also relaxed the states that are stable or nearly so in a larger supercell, of 192 atoms whose images lie 13.0 Å apart, and corrected them likewise. That changed their energies by +0.04 eV at +4 and +0.01 eV at +3 with the electron trapped. The results include those changes, while the structures and any other state's energy are the first cell's. Counting from the valence-band top, the first cell alone gave (+4/+3) at 3.29 eV; (+3/+2) not settled; (+2/+1) not settled; (+1/0) not settled.", "At the level (+4/+3) the electron is localised on a single Ti (one with 6 O neighbours). Its energy is taken from the orbital that it fills, in the distorted cell with that orbital empty, since r²SCAN would spread it out, and moves with the conduction-band bottom from r²SCAN to HSE06. The level (+3/+2) isn't given: a further electron may well be held like the one before it, but this method can't show how deeply. It isn't known whether the defect can turn negative.", "At a charge of +4, it has 6 O at 1.70 to 1.85 Å. At a charge of +3 the defect has the localised electron. 59% of its orbital is on one Ti, with 22% in all on two more Ti nearby. The first Ti's 6 bonds to O, of 1.91 to 2.01 Å, lengthen by between 0.01 and 0.11 Å.", "From its element at 0 K, whatever else that would form, it costs 1.62 eV less.", "These further numbers aren't settled. The distortion that traps the electron costs 0.74 eV, so that its light would peak at 2.52 eV.", "Whether a charge more negative than +2 is stable isn't known, since that turns on an energy that this method can't give.", "These numbers aren't settled, and are only for information. With the Fermi level at the valence-band top, the formation energy came out at −4.21 eV or less at a charge of +2, −0.84 eV or less at +1 and 2.54 eV or less at 0. A bound isn't a run's energy, but that of the next charge with a weakly bound carrier added.", "O₂ is taken as no richer than at 1000 K and 1 bar, and all else is at 0 K. With the Fermi level less than 2.71 eV above the valence-band top its energy is below zero, so it would form until it had pushed the Fermi level back.", "This defect has no settled list of stable charges in HSE06, so the functionals aren't compared on those, or on whether it has donor or acceptor levels. The one level that can be compared is (+4/+3): r²SCAN and HSE06 put it 96% and 98% of the way up their gaps, and differ by 2% of the gap. Levels that aren't settled in r²SCAN or HSE06 are left out of this comparison, and the functionals may differ more on those. These results aren't independent: the hybrid starts from r²SCAN's structures and spins and tries no other charge, and r²SCAN takes HSE06's band edges. The defect wasn't calculated in DD-RSH-CAM. The programs differ too, since r²SCAN's energies are our DFT code's and a hybrid's are VASP's, which can account for part of any disagreement. In r²SCAN, the two programs put this defect's levels up to 0.01 eV apart, or 0.2% of the gap.", "The remaining notes are on the crystal's structure and ground state.", "The crystal lies 14 meV per atom above another structure of this formula, a measured one (COD 7206075) in space group I4_1/amd."]}, "run_times": {"this_property": ["Our DFT code, r²SCAN single point, 4 runs: from 5 s (6 atoms, 144 k-points) to 31 s (79 atoms, 1 k-point, charged cell) on 4 vCPUs, summing to 72 s.", "Our DFT code, HSE06 single point with band energies (6 atoms, 200 k-points, bands at 3 k-points): 17 s on 16 vCPUs (AMD EPYC).", "Our DFT code, r²SCAN single point with band energies, 2 runs (6 atoms, 490 k-points): 5 s (bands at 23 k-points) and 9 s (bands at 4 k-points) on 4 vCPUs (Intel Xeon).", "Our DFT code, r²SCAN DFPT Γ-point phonons, permittivity and Born charges with their ground state (6 atoms, 216 k-points, further k-points of its own for the field's response): 23 s on 4 vCPUs (AMD EPYC).", "Our DFT code, r²SCAN DFPT Γ-point phonons with their ground state (6 atoms, 882 k-points): 14 s on 16 vCPUs (AMD EPYC).", "pydefect, finite-size charge corrections, 21 runs: 1 to 8 s each on 4 vCPUs (AMD EPYC), summing to 51 s.", "Its runs, timed or not, include those on the perfect crystal, and any on an element, but not those behind its hull of competing phases."]}}